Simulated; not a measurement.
{"formula": "Hf2Rh3Pd3", "space_group": "Pmmm", "property": "magnetic moments under pressure", "method": {"name": "r²SCAN, from cells of slightly less and more volume with the shape and atoms relaxed, at 0 K", "program": "dft", "known_error": "In our tests of r²SCAN on three strongly magnetic metals, the net moment's fall with pressure was within 12% of the measured one in two of them, but three times too small in YFe₂, and in 29 crystals whose d ln m/d ln V was 1 or more, another meta-GGA found no magnetic order in half, and typically differed by a factor of two in the rest."}, "notes": ["The values leave out spin–orbit coupling.", "The remaining notes are on the crystal's structure and ground state.", "The magnetic orders were compared without spin–orbit coupling, which is strong on Rh, and can change which is lowest."], "caution": "The crystal's structure or ground state is in some doubt; see the notes after the results.", "structure": {"cell": {"a": 3.948, "b": 4.009, "c": 7.779}, "sites": [["Hf", "2q", 0, 0, 0.2457], ["Rh", "1b", 0.5, 0, 0], ["Rh", "1d", 0.5, 0, 0.5], ["Rh", "1e", 0, 0.5, 0], ["Pd", "1g", 0, 0.5, 0.5], ["Pd", "2t", 0.5, 0.5, 0.2494]], "relaxed_in": "r²SCAN", "starting_structure": "a calculated one from the Alexandria database"}, "values": {"log_moment_slope_with_log_volume": 5.67, "hydrostatic_bulk_modulus_GPa": 212}, "ground_state": {"method": "r²SCAN", "program": "dft", "energy_above_hull_meV_per_atom": 41, "magnetic_order": "ferromagnetic", "kind_of_order_is_decided_in_this_method": false}, "notes_on_the_results": {"notes": ["With 2% less and more volume (steps of 0.02 in ln V), and the shape and atoms relaxed, in the same magnetic order, the pressure changes by +4.44 and −4.04 GPa, which is a bulk modulus of 212 GPa. Each 1% of volume changes a by 0.33%, b by 0.35% and c by 0.32%.", "The integral of the spin density's size, which is 0.18 μB per atom, changes by −12.41% when squeezed and by +10.28% when stretched, so d ln m/d ln V is 5.67. The net moment changes by −0.120 and +0.094 μB per formula unit.", "The remaining notes are on the crystal's structure and ground state.", "The magnetic order is undecided, since the lowest states are too close to rank with confidence. DFT often gives a metal weak moments that the real one lacks, so this one's may not be real."]}, "run_times": {"this_property": ["r²SCAN relaxation in a fixed cell, 6 runs (8 atoms, 672 k-points, spin-polarised): from 25 s (1 step) to 65 s (2 steps) on 16 vCPUs (Intel Xeon), summing to 4.5 min."]}}